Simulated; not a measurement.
{"formula": "Pb2PtPuO6", "space_group": "C2/m", "property": "plasma frequency and Fermi velocity", "method": {"name": "r²SCAN+U (U = 1 eV on Pu)", "program": "The DFT code and BoltzTraP2 26.3.1", "known_error": "In our tests on 28 metals, its plasma frequencies missed the measured ones by 13% in the median and were mostly too high, most of all in the magnets Fe and FeSn, at 1.7 and 2.6 times the measured."}, "notes": ["BoltzTraP2 interpolated the bands from 2806 irreducible k-points. The sums over the Fermi surface are at 300 K, without spin–orbit coupling, averaged over magnetic domains. The plasma frequency is Drude's, unscreened. All electrons are taken to have one mean free path λ, which isn't calculated. Correlations that make electrons heavier are left out.", "In reality an actinide's 5f bands are much changed by spin–orbit coupling and by correlation, which are left out, so these figures are only a rough guide wherever those bands reach the Fermi level.", "These figures depend on the U, and this method can leave a real Mott insulator metallic.", "These are the figures of the magnetic order that is given, and can change much with that order.", "The remaining notes are on the crystal's structure and ground state.", "r²SCAN+U can choose the wrong magnetic order, or give one to a crystal that really has none."], "caution": "Some of these results are doubtful; see the notes after them.", "values": {"plasma_frequency_eV": 0.5, "rms_fermi_velocity_1e5_m_per_s": 1.34, "resistivity_times_mean_free_path_1e-16_ohm_m2": 290, "lowest_plasma_frequency_eV": 0.21, "highest_plasma_frequency_eV": 0.73, "resistivity_times_mean_free_path_along_best_axis_1e-16_ohm_m2": 150, "resistivity_times_mean_free_path_along_worst_axis_1e-16_ohm_m2": null}, "structure": {"cell": {"a": 11.31, "b": 5.619, "c": 5.336, "beta": 113.8}, "sites": [["Pb", "4i", 0.2405, 0, 0.7104], ["Pt", "2a", 0, 0, 0], ["Pu", "2d", 0, 0.5, 0.5], ["O", "4i", 0.3329, 0, 0.2167], ["O", "8j", 0.0896, 0.2411, 0.284]], "relaxed_in": "r²SCAN+U (U = 1 eV on Pu)", "starting_structure": "a calculated one from the Alexandria database"}, "ground_state": {"method": "r²SCAN+U", "program": "dft", "energy_above_hull_meV_per_atom": 149, "magnetic_order": "antiferromagnetic"}, "notes_on_the_results": {"notes": ["The plasma frequency is 0.73 eV at 23° from [101], 0.41 along b and 0.21 at 19° from [10−1], with a root mean square of 0.50. On their own k-mesh, these sums have 0.082 states per eV and atom at the Fermi level.", "The resistivity times λ is 150 × 10⁻¹⁶ Ω m² at 23° from [101], 336 along b and 1400 at 19° from [10−1], with a harmonic mean of 290. A product of over 999 isn't given as a value, since it is only rough, and the k-mesh's noise can make it far too low.", "In this method it has few carriers, whose number rests on a slight overlap of the bands, so these figures are only rough.", "The remaining notes are on the crystal's structure and ground state.", "The ground state's moments on plutonium are the spins alone, without the orbital moments that spin–orbit coupling brings. The real moments on plutonium, and their order, may be quite different, or they may vanish.", "In its magnetic order, a distortion shifts atoms by up to 0.01 Å, which is averaged out in the structure that is given.", "The crystal comes out as a metal with its U, which suits insulators: a U favours moments, and an order of charges or orbitals that would open a gap can be missed.", "Spin–orbit coupling takes the ground state's density of states at the Fermi level from 0.11 to 0.18 per eV per atom."]}, "run_times": {"this_property": ["r²SCAN+U single point with band energies, 13 runs (20 atoms, 300 k-points, spin-polarised): from 3.6 min (bands at 482 k-points) to 12 min (bands at 361 k-points) on 16 vCPUs, summing to 87 min.", "BoltzTraP2, band interpolation and Boltzmann transport, 4 runs (20 atoms, 8 bands): from 3 s (361 irreducible k-points) to 40 s (2,806 irreducible k-points) on 4 vCPUs, summing to 52 s.", "Together these used 23 vCPU-hours."]}}